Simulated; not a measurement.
{"formula": "LiCuBr2", "space_group": "I-42d", "property": "refractive index and optical absorption", "method": {"name": "r²SCAN by independent particles, moved to HSE06's gap, without excitons, local fields, phonons or spin–orbit coupling", "program": "dft", "known_error": "In our tests on 54 crystals with direct gaps over 1.2 eV, it missed the refractive index measured below the gap by 3% on average, while Abbe numbers were about a quarter too high, and absorption near the edge was often only half the measured."}, "notes": ["The onsets share the error of HSE06's gap. In our tests on 80 compounds of Cu or Ag, HSE06 missed the measured gap by 0.35 eV on average, and was usually too narrow.", "The remaining notes are on the crystal's structure and ground state.", "r²SCAN binds monovalent Cu in halides too weakly against divalent Cu and the metal, by 0.3 to 0.5 eV for each Cu atom in our tests against measurement. So it makes the real CuCl, CuBr and CuI unstable, and halides with less Cu too stable.", "r²SCAN puts Cu's and Ag's filled d levels too high, so such a compound's gap is typically 1 to 2 eV too narrow, and can close."], "structure": {"cell": {"a": 5.739, "c": 11.521}, "sites": [["Li", "4a", 0, 0, 0], ["Cu", "4b", 0, 0, 0.5], ["Br", "8d", 0.2601, 0.25, 0.125]], "relaxed_in": "r²SCAN", "starting_structure": "a calculated one from the Alexandria database"}, "values": {"refractive_index_at_long_wavelengths": 1.84, "electronic_permittivity": 3.38, "refractive_index_at_589_nm": 1.88, "refractive_index_at_589_nm_by_polarisation": {"across c": 1.87, "along c": 1.89}, "birefringence_at_long_wavelengths": 0.011, "birefringence_at_589_nm": 0.014, "abbe_number": 28, "onset_of_direct_absorption_at_1_per_μm_eV": 3.57, "onset_above_band_gap_eV": 0.08, "onset_of_direct_absorption_at_10_per_μm_eV": 5.26, "direct_absorption_at_589_nm_per_μm": 0, "efficiency_of_an_ideal_solar_cell_0.5_μm_thick_by_direct_absorption_percent": 1.0}, "ground_state": {"method": "r²SCAN", "program": "dft", "energy_above_hull_meV_per_atom": 30, "magnetic_order": "none"}, "notes_on_the_results": {"notes": ["Every transition is moved up by 1.31 eV, which makes the least direct gap 3.49 eV, as in HSE06. That is also its band gap.", "The transition across r²SCAN's least direct gap, at Γ, is weak: its Kane energy 2|p|²/m is 0.55 eV, as a mean over polarisations (0.00 across c and 1.6 along c). The first transition at that point whose mean Kane energy is 1 eV or more lies 0.06 eV higher.", "The polarisations' onsets lie close together: their spread, from where one reaches 1 per μm to where all do, is 0.06 eV.", "Up to 10 eV, the mean ε₂, smoothed by 0.1 eV, has peaks of 1.6 at 5.5 eV and 6.7 at 9.1 eV."]}, "run_times": {"this_property": ["HSE06 single point with band energies (8 atoms, 75 k-points, bands at 4 k-points): 19 s on 16 vCPUs (Intel Xeon).", "r²SCAN single point with independent-particle optics (8 atoms, 5×5×5 k-mesh, 72 bands, k·p interpolation between the k-points): 43 s on 4 vCPUs (Intel Xeon).", "r²SCAN single point with independent-particle optics (8 atoms, 5×5×5 k-mesh, 1 k-point for the optics, 15 empty bands): 14 s on 4 vCPUs (Intel Xeon).", "Together these used 8.9 vCPU-minutes."]}}